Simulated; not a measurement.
{"formula": "YMg4Pt2", "space_group": "P4_2/mnm", "property": "optical response and colour of a metal", "method": {"name": "r²SCAN", "program": "dft", "known_error": "In our tests on 21 metals, its reflectance near 633 nm missed the measured one by 4 percentage points in the median, but by 19 to 28 in copper, TiN and AuAl₂, and in an earlier test by 38 in VN."}, "notes": ["The spectrum is that of independent particles, without local fields or spin–orbit coupling. The free electrons' damping isn't calculated, but taken as 0.1 eV. The transitions between bands are smeared by 0.1 eV, and their lifetimes, which would smooth peaks and dips, are left out.", "A reflectance is a flat surface's at normal incidence, and the colour is that of its mirror reflection in daylight. They and ε are means over polarisations. The film is free-standing and has that mean ε, and the sunlight is AM1.5G. The sphere is far smaller than the wavelength, and a value for a range is a mean over photon energy. The dip is the lowest clear local minimum from 390 to 750 nm, and its place is only rough.", "The lowest plasmon is taken as the first energy at which ε₁ rises through zero with an ε₂ under 2, or under 5 if that zero is sharp. The strongest peak of energy loss can lie far higher. Over 8 eV ε₁ often grazes zero, so the plasmon can be many eV wide, and another zero could have counted. Its energy hasn't been tested against measurement."], "values": {"unscreened_plasma_energy_of_free_electrons_eV": 4.55, "least_unscreened_plasma_energy_over_polarisations_eV": 4.16, "polarisation_of_plasmon_and_onset": "along c", "lowest_plasmon_eV": 11.64, "interband_onset_eV": null, "reflectance_percent": {"450 nm": 60, "550 nm": 66, "633 nm": 62, "650 nm": 63}, "permittivity_at_633_nm": {"ε1": -6.8, "ε2": 16}, "dip_in_reflectance": {"wavelength_nm": 390, "reflectance_percent": 45}, "interband_ε2": {"0.5 eV": 82, "0.75 eV": 49, "1 eV": 30, "1.25 eV": 25, "1.5 eV": 23, "2 eV": 17, "3 eV": 7.2, "5 eV": 5.0}, "plasmonic_quality_−ε1/ε2_at_633_nm": 0.41, "colour_CIELAB": {"L*": 84, "a*": -6, "b*": 4, "C*": 7}, "sunlight_absorbed_by_an_opaque_piece_percent": 34, "daylight_through_a_10_nm_film_percent": 25, "width_of_hyperbolic_range_eV": 0.0, "absorption_of_a_small_sphere_in_water_um2_per_um3": {"400 to 700 nm": 24, "700 to 1350 nm": 4.8}, "mean_interband_ε2_from_800_to_2500_nm": 39}, "structure": {"cell": {"a": 7.963, "c": 4.43}, "sites": [["Y", "2a", 0, 0, 0], ["Mg", "8i", 0.1661, 0.5856, 0], ["Pt", "4f", 0.2643, 0.2643, 0]], "relaxed_in": "r²SCAN", "starting_structure": "a calculated one from the Alexandria database"}, "ground_state": {"method": "r²SCAN", "program": "dft", "energy_above_hull_meV_per_atom": 73, "magnetic_order": "none"}, "notes_on_the_results": {"notes": ["The free electrons' plasma energy is 4.55 eV (4.2 across c and 5.2 along c). The plasmon is given for light polarised along c, where the crystal conducts best. With the transitions between bands, the lowest plasmon lies at 11.64 eV, where that polarisation's ε₁ rises through zero and ε₂, with the free electrons' part, is 1.0.", "Up to 8 eV, the mean ε₂ of the transitions between bands has a local peak of 9.2 at 3.5 eV. For light polarised along c, the ε₂ of the transitions between bands is already over 1 at 0.3 eV, the lowest energy that is looked at, so no onset is given. A clear window, in which it stays under 1 just above the plasmon, is looked for only where the plasmon lies under 5 eV.", "At 633 nm, depending on the polarisation, it reflects 59% across c and 68% along c, a contrast of 10 points by the unrounded values.", "Between 0.5 and 5 eV, a small sphere of it in water absorbs with its most prominent peak at 4.36 eV, where its cross-section for each volume is 93 μm² per μm³ and ε is −2.7 + 4.7i. The sphere's plasmon needs ε₁ near −3.5 and a small ε₂."]}, "run_times": {"this_property": ["r²SCAN single point with independent-particle optics (14 atoms, 216 k-points, 201 bands, k·p interpolation between the k-points): 3.0 min on 4 vCPUs (Intel Xeon)."]}}